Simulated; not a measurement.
{"formula": "LaCeBr6", "space_group": "Amm2", "property": "Bader charges", "method": {"name": "r²SCAN+rVV10, with Bader's analysis of the density", "program": "our DFT code", "known_error": "In our tests on over 100 crystals, our DFT code's and VASP's mean charges of an element differed by 0.01 e in the median, and by about 0.3 e at most, in perchlorates, where our DFT code's match a calculation with all the electrons."}, "notes": ["A Bader charge is not an oxidation state: in a salt it's usually smaller, and in an alloy it also counts how the atoms share the space.", "Our own script averages the atoms' charges, and gives any maximum of the density on a bond between two like atoms of a non-metal or metalloid to those atoms.", "The remaining notes are on the crystal's structure and ground state.", "r²SCAN leaves the 4f electron of trivalent Ce at the Fermi level, which can make an insulator a metal. A partly filled 4f shell has several states in r²SCAN, and a calculation can end in one that is up to 0.1 eV per atom above the lowest.", "r²SCAN+rVV10 can choose the wrong magnetic order, or give one to a crystal that really has none."], "caution": "The crystal's structure or ground state is in some doubt; see the notes after the results.", "structure": {"cell": {"a": 9.235, "b": 4.221, "c": 12.494}, "sites": [["La", "2a", 0, 0, 0], ["Ce", "2b", 0.5, 0, 0.4889], ["Br", "2a", 0, 0, 0.6671], ["Br", "2b", 0.5, 0, 0.8247], ["Br", "4c", 0.1872, 0, 0.3879], ["Br", "4c", 0.3153, 0, 0.1011]], "relaxed_in": "r²SCAN+rVV10", "starting_structure": "a calculated one from the Open Quantum Materials Database"}, "values": {"mean_charges_e": {"La": 2.01, "Ce": 1.98, "Br": -0.66}, "mean_basin_volumes_Å3": {"La": 20.9, "Ce": 20.3, "Br": 33.7}}, "ground_state": {"method": "r²SCAN+rVV10", "program": "our DFT code", "energy_above_hull_meV_per_atom": 10, "magnetic_order": "antiferromagnetic", "kind_of_order_is_decided_in_this_method": false}, "notes_on_the_results": {"notes": ["The remaining notes are on the crystal's structure and ground state.", "The magnetic order is undecided, since the states that were compared may fill their orbitals differently.", "Beside the open 4f shell of trivalent Ce, the gap in r²SCAN+rVV10 usually opens at the 4f levels, and one of this size was typically a third of HSE06's in our tests."]}, "run_times": {"this_property": ["Our DFT code, r²SCAN+rVV10 single point with Bader charges (32 atoms, 60 k-points, spin-polarised): 11 min on 16 vCPUs (AMD EPYC)."]}}